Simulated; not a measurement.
{"formula": "Cu2HgSiSe3S", "space_group": "Cm", "property": "point defect", "of": {"defect": "N on S's site"}, "method": {"name": "DD-RSH-CAM supercell at one k-point, with the atoms held where r²SCAN left them after a search in PBEsol, and corrected for its size", "program": "VASP 6.6.1, with our DFT code for the band gap and the permittivities, our DFT code for the step to the valence-band top, and pydefect 0.10.1 for the correction", "known_error": "Four deep acceptors' levels were 0.4 to 1.2 eV deeper than measured. Any check of this hybrid's levels against measurement, here or in the notes, used r²SCAN's step from the supercell's highest filled level to the valence-band top. None was repeated with the hybrid's own step, which is used here. That step is calculated in our DFT code, and is taken to be the same in VASP."}, "notes": ["Those differ slightly, which adds to the error of any difference between the runs, and can by itself fail a check.", "Only the nearest neighbours are listed, so longer bonds may be left out.", "The remaining notes are on the crystal's structure and ground state.", "r²SCAN puts Cu's and Ag's filled d levels too high, so such a compound's gap is typically 0.6 to 1.1 eV too narrow, and can close."], "caution": "Some of these results are doubtful; see the notes after them.", "values": {"host_band_gap_eV": 1.44, "stable_charges": [0, -1], "transition_levels": [{"charges": "0/-1", "above_valence_band_eV": 0.77, "below_conduction_band_eV": 0.68}]}, "structure": {"cell": {"a": 8.026, "b": 8.051, "c": 6.669, "beta": 126.51}, "sites": [["Cu", "4b", 0, 0.2351, 0], ["Hg", "2a", 0.501, 0, 0.4883], ["Si", "2a", 1.0006, 0, 0.4774], ["Se", "2a", 0.6435, 0, 0.2122], ["Se", "4b", 0.1289, 0.2204, 0.7511], ["S", "2a", 0.0912, 0, 0.2314]], "relaxed_in": "r²SCAN", "starting_structure": "a calculated one from the Open Quantum Materials Database"}, "ground_state": {"method": "r²SCAN", "program": "our DFT code", "energy_above_hull_meV_per_atom": 11, "magnetic_order": "none"}, "notes_on_the_results": {"notes": ["Charges from +1 to −1 were calculated, in a supercell of 48 atoms whose images lie 10.5 Å apart. There, at one mean-value k-point, away from Γ, VASP relaxed ten defect structures with PBEsol, and then, with r²SCAN, the best at each charge that the defect held. A relaxation stops, often at its first step in the second functional, once it is predicted to gain under 4 meV more in the first or 8 meV in the second, and that gain is counted. One that runs out of steps may have up to 50 meV left. The size correction (after Kumagai and Oba) uses a static permittivity of 11.7 to 16.2 by axis, from our DFT code's perturbation theory with r²SCAN. That functional gives this crystal a direct gap of only 0.37 eV, so the permittivity is a rough one, from a coarse k-mesh that avoids the points of high symmetry.", "VASP then ran DD-RSH-CAM on two of the defect's structures and on the perfect cell, with the atoms held. Those are the states that were stable in r²SCAN or might become so, and the hybrid hasn't tested any other charge. The valence-band top is the perfect cell's highest level, moved by DD-RSH-CAM's own step from its k-point to the true top, and the gap of 1.4 eV is DD-RSH-CAM's by our DFT code. These values leave out spin–orbit coupling, which narrows the ground state's gap by 0.02 eV. The step from the perfect cell's highest filled level to the valence-band top is 0.29 eV, by two DD-RSH-CAM runs in our DFT code on r²SCAN's structures: the perfect supercell at its one k-point, and the crystal's own cell on a k-mesh. Having only one k-point shifts that level, usually downwards through the exact exchange, and counting the step from it cancels that error. DD-RSH-CAM's share of exact exchange falls from 100% at short range to 10% at long range, which is the inverse of the crystal's electronic permittivity, and is half way between at 0.4 Å. In our tests DD-RSH-CAM gives Cu₂O its measured gap, but makes those of CuCl, CuBr and CuI 0.5 to 0.8 eV too wide.", "As the Fermi level rises through the gap, the defect's charge goes from 0 to −1. (0/−1) lies 0.77 eV above the valence-band top and 0.68 eV below the conduction-band bottom. No positive state was found to be stable in the gap.", "Counting from the valence-band top, the study from r²SCAN's energies, in HSE06's gap of 1.1 eV, has (0/−1) shallow, about 0.047 eV from the valence-band top by a hydrogen-like model.", "At a charge of −1, it has 1 Si at 1.70 Å, 2 Cu at 1.96 Å and 1 Hg at 2.26 Å, where S had 1 Si at 2.15 Å, 2 Cu at 2.27 Å and 1 Hg at 2.65 Å. At a charge of 0, with one unpaired electron and 88% of the atoms' spin on one Cu, it has 1 Si at 1.70 Å, 2 Cu at 1.95 Å and 1 Hg at 2.29 Å, where S had 1 Si at 2.15 Å, 2 Cu at 2.27 Å and 1 Hg at 2.65 Å.", "At a charge of 0, DD-RSH-CAM leaves a force of 1.0 eV/Å, net of any in the perfect cell, on an atom, so that state might gain up to some tenths of an eV by relaxing.", "At a charge of −1 at least one starting structure didn't settle, or rearranged the whole cell, and is left out."]}, "run_times": {"this_property": ["Our DFT code, r²SCAN DFPT permittivity and Born charges with their ground state (8 atoms, 245 k-points, further k-points of its own for the field's response): 2.2 min on 16 vCPUs (AMD EPYC).", "Our DFT code, RPA@r²SCAN dielectric matrix at one q-point with its ground state (8 atoms, 4 k-points, 722 empty bands, 150 eV screening cutoff): 21 s on 16 vCPUs (AMD EPYC).", "Our DFT code, DD-RSH-CAM single point (8 atoms, 100 k-points): 1.8 min on 16 vCPUs (AMD EPYC).", "Our DFT code, DD-RSH-CAM's screened stand-in single point with band energies (8 atoms, 100 k-points, bands at 3 k-points): 2.1 min on 16 vCPUs (AMD EPYC).", "Our DFT code, r²SCAN single point (8 atoms, 60 k-points): 10 s on 4 vCPUs (AMD EPYC).", "Our DFT code, HSE06 single point with band energies (8 atoms, 100 k-points, bands at 3 k-points): 93 s on 16 vCPUs (AMD EPYC).", "Our DFT code, r²SCAN single point with band energies (8 atoms, 5×5×5 k-mesh, bands at 4 k-points): 16 s on 4 vCPUs (AMD EPYC).", "Our DFT code, r²SCAN DFPT permittivity and Born charges with their ground state (8 atoms, 60 k-points): 2.7 min on 16 vCPUs (AMD EPYC).", "Our DFT code, r²SCAN DFPT Γ-point phonons with their ground state (8 atoms, 60 k-points): 16 min on 16 vCPUs (AMD EPYC).", "pydefect, finite-size charge corrections, 10 runs: 2 to 4 s each on 4 vCPUs, summing to 29 s.", "Our DFT code, DD-RSH-CAM single point of the perfect supercell for the step to the valence-band top (48 atoms, 1 k-point): 37 s on 16 vCPUs (Intel Xeon).", "Our DFT code, DD-RSH-CAM single point with band edges for the step to the valence-band top (8 atoms, 125 k-points): 49 s on 16 vCPUs (Intel Xeon).", "Its runs, timed or not, include those on the perfect crystal, and the semilocal search for the defect's structures."]}}